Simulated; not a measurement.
{"fragment": "CCCHCC", "formula": "C5H", "face": "θ-CuAl₂(001)", "about": "Part of a network of reactions for the thermal atomic layer deposition of CuAl2 on itself. The slab was cut from the crystal at rev-vdW-DF2's lattice (a = 6.044, c = 4.870 Å), and is 7.1 Å thick, with its lowest 55% of atoms held and Al outermost. In rev-vdW-DF2 it had the lowest surface energy of 29 endings of 9 low-index faces that aren't polar, each in its smallest cell, at chemical potentials midway between those of the film's equilibria with its two neighbouring solids. In rev-vdW-DF2's tests of this slab with Cl, CO and an adatom, a finer k-mesh than the energies' moved an energy of adsorption by up to 0.07 eV (5.8%), a wider cell (where the site was the same) by 0.02 eV (1.8%), and more held layers by 0.10 eV (8.0%), where the percentages are of those energies' mean size. The film is taken to be this form of the crystal, though it may grow in another, or be amorphous.", "method": "Plane-wave PAW DFT. rev-vdW-DF2 made the structures and vibrations, from starts that learned potentials proposed, and r²SCAN+rVV10, optB88-vdW and RPBE are single points on those structures. optB88-vdW is close kin to rev-vdW-DF2, so their agreement shows little, and RPBE has no dispersion, so it binds large fragments too weakly. A star marks what is adsorbed. Each fragment is alone in its cell on a clean face, where a film that grows is crowded and rough. Energies are electronic, with no zero-point energy unless they say so. The slab is Al64Cu24, with its lowest 48 atoms held, in a cell of 1.46 nm² by 25 Å, with a dipole correction. Its k-mesh is 3×3 for structures and 3×3 for energies, which are extrapolated from a Gaussian smearing of 0.2 eV. Each energy had a search for lower electronic states. rev-vdW-DF2's also tested for a magnet, and the other methods have spin only where it found one. Free molecules and solids were relaxed in rev-vdW-DF2 too, in cells and meshes of their own, and each method has one cutoff for them and the slab. Atoms count as bonded within 1.22 times the sum of their covalent radii plus 0.1 Å, and hollows of different stacking aren't told apart. Wavenumbers are with the slab held still, so by the reduced mass the stretch of a bond to one of its atoms is too low, by up to about half where that atom is much the lighter.", "search": "The learned potential PET-MAD relaxed 112 starts, which were made by docking it at random sites. It then tried 96 changes to the lowest. Another learned potential relaxed 144 more starts. DFT relaxed 5 of the proposed structures.", "known_errors": ["Against 9 binding energies of H, O and small molecules on Ru, Rh and Ir, derived from measurements, the mean absolute error was 0.33 eV (29% of the mean size) in rev-vdW-DF2, 0.49 (43%) in r²SCAN+rVV10, 0.33 (29%) in optB88-vdW and 0.29 (25%) in RPBE. In rev-vdW-DF2, all of them were too strong. RPBE's error is mostly that of NH₃ and two alkanes, which it binds too weakly or not at all. In rev-vdW-DF2, 7 differences between them of over 0.2 eV (0.61 on average) were 25% off, and 100% had the right sign. So rev-vdW-DF2 missed our pass mark (0.2 eV and 25%, with differences under 50% off and 85% right in sign). Trends between faces are barely tested. No measured case had a halogen, a precursor or a large ligand, or was on Mo or a compound.", "A random 75 early fragments were searched again, about three times as hard and from another seed. In rev-vdW-DF2 that found a state over 0.1 eV lower (3% of a mean formation energy) in 6 of them, by at most 0.8 eV. The larger ones among them had had about 50 to 65 starts on PET-MAD, where later ones have 112."], "first_starts_that_became_something_else_on_PET-MAD": {"cyclo[CCCH(CC)]*": 1}, "formation_energy_eV": {"reaction": "5 CH4(g) → CCCHCC* + 9.5 H2(g)", "rev-vdW-DF2": 8.12, "r²SCAN+rVV10": 8.84, "optB88-vdW": 7.89, "RPBE": 9.2, "range": "1.31 eV, 15% of their mean size (0.95 eV without RPBE)", "signs": "agree"}, "in_rev-vdW-DF2": {"bonded": "C to 3 Al; C to 1 Al; C to 2 Al", "bonds_to_the_slab_Å": {"C1–Al(s)": [2.05, 2.17, 2.19], "C2–Al(s)": [2.52], "C6–Al(s)": [2.02, 2.03]}, "own_bonds_Å": {"C1–C2": 1.29, "C2–C3": 1.38, "C3–H4": 1.09, "C3–C5": 1.38, "C5–C6": 1.27}, "bader_charge_e": -2.74, "bader_charges_e": {"C1": -1.21, "C2": -0.37, "C3": 0.12, "H4": 0.08, "C5": -0.35, "C6": -1.0}, "work_function_eV": {"clean": 4.06, "with_it": 3.91}, "largest_move_of_a_slab_atom_Å": 0.45, "wavenumbers_cm-1": "88 140 220 222 301 320 328 368 472 537 599 674 1014 1083 1301 1714 1866 3058", "poses_and_their_eV_above_it_on_the_structures_mesh": [["C to 3 Al; C to 1 Al; C to 2 Al", 0.0], ["C to 2 Al (×2); C to 1 Al", 0.02], ["C to 2 Al; C to 1 Al; C to 2 Al and 1 Cu (×2)", 0.02], ["C to 3 Al; C to 1 Al (×2); C to 1 Al and 1 Cu; C to 2 Al and 1 Cu", 0.09]], "structure_Å": "C1 0.00 0.00 1.34; C2 0.38 -0.84 2.24; C3 1.02 -1.80 3.00; H4 0.95 -1.81 4.09; C5 1.77 -2.69 2.27; C6 2.35 -3.34 1.35; Al(s) 0.45 -1.45 -0.21; Al(s) 1.36 1.34 0.26; Al(s) -1.51 0.61 0.09; Al(s) 1.51 -4.66 0.05; Al(s) 3.66 -2.49 0.05"}, "run_times": ["a search for a fragment's poses with the learned potential PET-MAD (94 atoms): 659 s on 16 vCPUs (AMD EPYC).", "relaxations with a learned potential, and not DFT (94 atoms): 27 s on one shared H100.", "rev-vdW-DF2 relaxation of a slab, 6 runs (88 to 94 atoms): 45 to 270 s each on 16 vCPUs (AMD EPYC).", "rev-vdW-DF2 single point on a slab, with a search for lower electronic states, 4 runs (88 to 94 atoms): 29 to 468 s each on 16 vCPUs (AMD EPYC).", "r²SCAN+rVV10 single point on a slab, with a search for lower electronic states, 2 runs (88 to 94 atoms): 112 to 247 s each on 16 vCPUs (AMD EPYC).", "optB88-vdW single point on a slab, with a search for lower electronic states, 2 runs (88 to 94 atoms): 32 to 95 s each on 16 vCPUs (AMD EPYC).", "RPBE single point on a slab, with a search for lower electronic states, 2 runs (88 to 94 atoms): 34 to 70 s each on 16 vCPUs (AMD EPYC).", "rev-vdW-DF2 force constants of an adsorbate by finite differences in the DFT code (94 atoms): 1,532 s on 16 vCPUs (AMD EPYC)."]}